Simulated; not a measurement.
{"formula": "Sr3Pd4Zn4", "space_group": "Immm", "property": "relaxed structure and formation energy", "method": {"name": "r²SCAN", "program": "dft", "known_error": "On alloys and other crystals with few anions or none in our tests, it missed measured formation enthalpies by 0.05 eV per atom and volumes by 1.5% on average. Its competing phases and elements may have used any of our builds. Put on one zero, their energies agreed within 0.13 meV per atom in nine of ten, but about one magnetic run in fifty ended in another state."}, "notes": ["A learned potential took the relaxation's first steps, and DFT finished it. No distortion of lower symmetry was looked for, except any that an order of spins or orbitals brings, so the crystal may be unstable against one.", "The hull is built from a list of measured and predicted phases of these elements, in the same method. Most of those were relaxed by a learned potential and then loosely by DFT, which in a few left the potential's cell as it was.", "In our tests the cohesive energies of 22 transition metals missed by 0.4 eV per atom on average, and a compound carries its elements' errors in proportion.", "The states at the Fermi level are averaged over about 0.1 eV.", "A label such as Sr1 counts that element's sites, in the structure's order.", "The formation energy is relative to fcc Sr (ferromagnetic in r²SCAN, unlike the real metal; the moments lower that metal by about 8 meV per Sr atom), fcc Pd (ferromagnetic in r²SCAN, unlike the real metal; the moments lower that metal by about 10 meV per Pd atom) and hcp Zn.", "Our list of phases has no other structure of this formula, so none was compared."], "structure": {"cell": {"a": 4.33, "b": 4.346, "c": 25.871}, "sites": [["Sr", "2a", 0, 0, 0], ["Sr", "4j", 0.5, 0, 0.3518], ["Pd", "4i", 0, 0, 0.4479], ["Pd", "4j", 0.5, 0, 0.198], ["Zn", "4i", 0, 0, 0.25], ["Zn", "4j", 0.5, 0, 0.1002]], "relaxed_in": "r²SCAN", "before_relaxation": {"source": "a calculated one from the Alexandria database", "space_group": "Immm", "cell": {"a": 4.281, "b": 4.376, "c": 26.632}, "sites": [["Sr", "2a", 0, 0, 0], ["Sr", "4j", 0.5, 0, 0.3521], ["Pd", "4i", 0, 0, 0.4485], ["Pd", "4j", 0.5, 0, 0.196], ["Zn", "4i", 0, 0, 0.2504], ["Zn", "4j", 0.5, 0, 0.0996]]}}, "values": {"formation_energy_eV_per_atom": -0.564, "energy_above_hull_meV_per_atom": 25, "cohesive_energy_eV_per_atom": 3.08, "band_gap_eV": 0.0, "states_at_fermi_level_per_eV_per_atom": 0.38, "unenhanced_sommerfeld_coefficient_mJ_per_K2_per_mol_of_atoms": 0.89, "density_g_per_cm3": 6.48, "volume_Å3_per_atom": 22.13, "magnetic_order": "none", "dimensions_of_bonding": 3, "is_polar": false, "nearest_neighbours_Å": {"Pd–Zn": 2.5, "Sr–Pd": 3.3}, "neighbours": {"Sr1": "8 Pd at 3.35 Å and 4 Zn at 3.38 Å", "Sr2": "6 Pd (2 at 3.30 and 4 at 3.33 Å) and 8 Zn (4 at 3.31, 2 at 3.41 and 2 at 3.42 Å)", "Pd1": "2 Zn at 2.50 Å, 1 Pd at 2.70 Å and 6 Sr (2 at 3.30 and 4 at 3.35 Å)", "Pd2": "5 Zn (1 at 2.53, 2 at 2.55 and 2 at 2.56 Å) and 4 Sr at 3.33 Å", "Zn1": "4 Pd (2 at 2.55 and 2 at 2.56 Å), 4 Zn at 3.07 Å and 4 Sr (2 at 3.41 and 2 at 3.42 Å) [distorted cuboctahedron]", "Zn2": "3 Pd (2 at 2.50 and 1 at 2.53 Å) and 6 Sr (4 at 3.31 and 2 at 3.38 Å)"}, "lowest_mixture_of_other_formulas": [{"formula": "SrPdZn", "space_group": "P6_3/mmc", "share_of_atoms": 0.636, "formation_energy_eV_per_atom": -0.573, "structure_is_from": "Alexandria"}, {"formula": "SrPd3Zn2", "space_group": "P6/mmm", "share_of_atoms": 0.182, "formation_energy_eV_per_atom": -0.676, "structure_is_from": "Alexandria"}, {"formula": "SrPd2Zn3", "space_group": "P6/mmm", "share_of_atoms": 0.182, "formation_energy_eV_per_atom": -0.558, "structure_is_from": "OQMD"}], "energy_above_that_mixture_meV_per_atom": 25}, "notes_on_the_results": {"notes": ["No lower state came from starting with parallel spins."]}, "run_times": {"relaxation_and_ground_state": ["The learned potential PET-MAD, first guess at the structure, which DFT may not use (11 atoms): 16 s on 4 vCPUs (AMD EPYC).", "r²SCAN single point, 4 runs (11 atoms): from 11 s (128 k-points, light settings) to 29 s (128 k-points, spin-polarised, light settings) on 4 vCPUs (AMD EPYC), summing to 72 s.", "r²SCAN single point (11 atoms, 400 k-points): 12 s on 16 vCPUs (AMD EPYC).", "r²SCAN relaxation (11 atoms, 144 k-points, 5 steps): 10 s on 16 vCPUs (AMD EPYC).", "r²SCAN single point with band energies (11 atoms, 200 k-points, bands at 171 k-points): 16 s on 16 vCPUs (AMD EPYC).", "Together these used 16 vCPU-minutes."]}}